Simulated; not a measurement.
{"formula": "BaGeTeO6", "space_group": "P312", "property": "point defect", "of": {"defect": "Te vacancy"}, "method": {"name": "HSE06 supercell at one k-point, with the atoms held where r²SCAN left them after a search in PBEsol, and corrected for its size", "program": "VASP 6.6.1, with our DFT code for the band gap and the permittivities, and pydefect 0.10.1 for the correction"}, "notes": ["Charges from +4 to −6 were calculated, in a supercell of 72 atoms whose images lie 10.2 Å apart. There, at one mean-value k-point, away from Γ, VASP relaxed 81 defect structures with PBEsol, and then, with r²SCAN, the best at each charge that the defect held. A relaxation stops, often at its first step in the second functional, once it is predicted to gain under 4 meV more in the first or 8 meV in the second, and that gain is counted. One that runs out of steps may have up to 50 meV left. The size correction (after Kumagai and Oba) uses a static permittivity of 7.8 to 10.6 by axis.", "Only the nearest neighbours are listed, so longer bonds may be left out.", "The remaining notes are on the crystal's structure and ground state.", "The gap in r²SCAN is typically 20 to 30% too narrow, by our tests."], "caution": "Some of these results are doubtful; see the notes after them.", "values": {"host_band_gap_eV": 5.03, "stable_charges": [3, 2, 1, 0, -1, -2, -4], "transition_levels": [{"charges": "+3/+2", "above_valence_band_eV": 0.71, "below_conduction_band_eV": 4.32}, {"charges": "+2/+1", "above_valence_band_eV": 2.37, "below_conduction_band_eV": 2.65}, {"charges": "+1/0", "above_valence_band_eV": 2.38, "below_conduction_band_eV": 2.64}, {"charges": "0/-1", "above_valence_band_eV": 2.76, "below_conduction_band_eV": 2.27}, {"charges": "-1/-2", "above_valence_band_eV": 3.35, "below_conduction_band_eV": 1.68}, {"charges": "-2/-4", "above_valence_band_eV": 4.58, "below_conduction_band_eV": 0.44}]}, "structure": {"cell": {"a": 5.11, "c": 5.848}, "sites": [["Ba", "1a", 0, 0, 0], ["Ge", "1d", "1/3", "2/3", 0.5], ["Te", "1f", "2/3", "1/3", 0.5], ["O", "6l", 0.0039, 0.3885, 0.6856]], "relaxed_in": "r²SCAN", "starting_structure": "a calculated one, made by putting other elements into a structure from the Materials Project or the Crystallography Open Database and relaxing it with the learned potential PET-OMat"}, "ground_state": {"method": "r²SCAN", "program": "our DFT code", "energy_above_hull_meV_per_atom": 0, "magnetic_order": "none"}, "notes_on_the_results": {"notes": ["VASP then ran HSE06 on nine of the defect's structures and on the perfect cell, with the atoms held. Those are the states that were stable in r²SCAN or might become so, and the hybrid hasn't tested any other charge. The valence-band top is the perfect cell's highest level, moved by r²SCAN's step from its k-point to the true top, and the gap of 5.0 eV is HSE06's by our DFT code. These values leave out spin–orbit coupling, which hardly changes the ground state's gap.", "As the Fermi level rises through the gap, the defect's charge goes from +3 to +2, then +1, then 0, then −1, then −2, then −4. (+3/+2) lies 0.71 eV above the valence-band top and 4.32 eV below the conduction-band bottom. (+2/+1) lies 2.37 eV above the valence-band top and 2.65 eV below the conduction-band bottom. (+1/0) lies 2.38 eV above the valence-band top and 2.64 eV below the conduction-band bottom. (0/−1) lies 2.76 eV above the valence-band top and 2.27 eV below the conduction-band bottom. (−1/−2) lies 3.35 eV above the valence-band top and 1.68 eV below the conduction-band bottom. (−2/−4) lies 4.58 eV above the valence-band top and 0.44 eV below the conduction-band bottom. It takes more than one electron at once (negative U), and there the charge −3 lies 0.21 eV higher.", "Counting from the valence-band top, the study from r²SCAN's energies, in the same gap, has (+3/+2) at 0.92 eV; (+2/+1) at 2.13 eV; (+1/0) at 2.37 eV; (0/−1) at 2.61 eV; (−1/−2) at 3.44 eV; (−2/−3) at 4.44 eV; (−3/−4) at 4.48 eV.", "At a charge of −4, one O atom nearby moves 1.1 Å towards the site, and then has 1 O at 1.48 Å, while 7 other O atoms move 0.6 to 1.0 Å. At a charge of −2, one O atom nearby moves 2.2 Å, into the empty site, and then has 2 O at 1.42 to 1.47 Å. At a charge of −1, with one unpaired electron and 68% of the atoms' spin on one O, one O atom nearby moves 2.4 Å, into the empty site, and then has 2 O at 1.41 to 1.45 Å. At a charge of 0, one O atom nearby moves 2.4 Å, and then has 1 O at 1.47 Å, while one other O atom moves 1.6 Å, and 4 atoms have between them formed 3 O–O bonds of 1.42 to 1.47 Å. At a charge of +1, with one unpaired electron and 84% of the atoms' spin on one O, one O atom nearby moves 2.3 Å, and then has 1 O at 1.46 Å, while one other O atom moves 1.6 Å, and 4 atoms have between them formed 3 O–O bonds of 1.43 to 1.46 Å.", "At a charge of +3, HSE06 leaves a force of 1.6 eV/Å, net of any in the perfect cell, on an atom, so that state might gain up to some tenths of an eV by relaxing.", "At a charge of −4 at least one starting structure didn't settle, or rearranged the whole cell, and is left out. At a charge of −4 or above, the vacancy's holes can bond the anions around it in many ways. So further starting structures brought those anions together, or moved one towards the empty site. The most promising new structures, if any, were also relaxed in r²SCAN, and count where it finds them clearly lower. A still lower one isn't ruled out.", "The charge +1 is stable by only 0.01 eV, which is within this method's error, so it may not be stable at all. In the study in r²SCAN, the last hole at a charge of +3 is bound hardly more deeply, if at all, than one that traps itself in the perfect crystal, which gains 0.95 eV with its self-interaction avoided. So it may belong or pass to the host, and that charge may not be stable. In the study in r²SCAN, the last electron at a charge of −4 is bound hardly more deeply, if at all, than one that traps itself in the perfect crystal, which gains 0.48 eV with its self-interaction avoided. So it may belong or pass to the host, and that charge may not be stable. HSE06 often makes so wide a gap too narrow, by a few tenths of an eV or, in the widest, by over 2 eV, so levels may lie further from one edge or both than is given, and one just inside the true gap may be missed.", "Another form of this crystal is 3 meV per atom lower, so this one may be unstable to a distortion that this supercell can't hold."], "on_the_method": {"known_error": "This sort of defect wasn't checked systematically, but donors' levels deeper than 0.1 eV were 0.3 eV from measured ones on average, and anion vacancies' 0.5 eV."}}, "run_times": {"this_property": ["Our DFT code, r²SCAN single point (9 atoms, 81 k-points): 8 s on 4 vCPUs (Intel Xeon).", "Our DFT code, HSE06 single point with band energies (9 atoms, 4×4×4 k-mesh, bands at 1 k-point): 23 s on 16 vCPUs (AMD EPYC).", "Our DFT code, r²SCAN single point with band energies (9 atoms, 180 k-points, bands at 4 k-points): 15 s on 4 vCPUs (AMD EPYC).", "Our DFT code, r²SCAN DFPT Γ-point phonons, permittivity and Born charges with their ground state (9 atoms, 81 k-points, further k-points of its own for the field's response): 20 s on 16 vCPUs (AMD EPYC).", "pydefect, finite-size charge corrections, 101 runs: 1 to 4 s each on 4 vCPUs, summing to 3.5 min.", "Its runs, timed or not, include those on the perfect crystal, and the semilocal search for the defect's structures."]}}